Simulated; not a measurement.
{"formula": "K2(OH)Br", "space_group": "P2_1/m", "property": "electronic permittivity and Born charges", "method": {"name": "HSE06 perturbation theory, with the ions held, on the structure from r²SCAN", "program": "dft", "known_error": "In our tests of HSE06 on 19 crystals without moments, the electronic permittivity was typically 2% from the measured one, and at worst 35% too low, but no tested crystal was molecular or hydrogen-bonded."}, "notes": ["The indices and the reflectance, at normal incidence, hold well below the gap and above the vibrations, and the polarisability is by Clausius and Mossotti's relation. A single permittivity is a mean over directions, and the single index and the reflectance follow from the mean electronic permittivity. The principal indices are listed lowest first, and the birefringence is their spread.", "Tensors have x along a and y in the plane of a and b, and a Born tensor is that of the atom at its site's listed position, with a row for each direction of the field. An element's sites are numbered in the structure's order.", "The structure's stability wasn't tested in HSE06.", "The remaining notes are on the crystal's structure and ground state.", "The gap in r²SCAN is typically 20 to 30% too narrow, by our tests."], "caution": "Some of these results are doubtful; see the notes after them.", "values": {"electronic_permittivity": 2.35, "refractive_index": 1.53, "principal_refractive_indices": [1.528, 1.532, 1.54], "birefringence": 0.013, "reflectance_below_the_gap": 0.044, "electronic_polarisability_Å3_per_formula_unit": 8.5, "electronic_permittivity_tensor": [[2.34, 0, 0], [0, 2.37, 0], [0, 0, 2.34]], "born_charges_e": [{"site": "K1", "mean": 1.12, "tensor": [[1.11, 0, -0.02], [0, 1.12, 0], [-0.03, 0, 1.13]]}, {"site": "K2", "mean": 1.14, "tensor": [[1.16, 0, 0.03], [0, 1.09, 0], [0.03, 0, 1.17]]}, {"site": "O", "mean": -1.4, "tensor": [[-1.25, 0, 0.04], [0, -1.55, 0], [0.05, 0, -1.41]]}, {"site": "H", "mean": 0.25, "tensor": [[0.09, 0, -0.05], [0, 0.43, 0], [-0.06, 0, 0.23]]}, {"site": "Br", "mean": -1.11, "tensor": [[-1.12, 0, 0], [0, -1.09, 0], [0.01, 0, -1.12]]}]}, "structure": {"cell": {"a": 6.71, "b": 4.248, "c": 8.47, "beta": 108.15}, "sites": [["K", "2e", 0.205, 0.25, 0.3818], ["K", "2e", 0.2098, 0.25, 0.966], ["O", "2e", 0.8135, 0.25, 0.8281], ["H", "2e", 0.6622, 0.25, 0.7887], ["Br", "2e", 0.6784, 0.25, 0.3]], "relaxed_in": "r²SCAN", "starting_structure": "a calculated one from the Materials Project"}, "ground_state": {"method": "r²SCAN", "program": "dft", "energy_above_hull_meV_per_atom": 3, "magnetic_order": "none"}, "notes_on_the_results": {"notes": ["Those differ slightly, which adds to the error of any difference between the runs, and can by itself fail a check.", "The field's k-mesh was a little too coarse. So HSE06's response is corrected by two thirds of the change that r²SCAN shows from that mesh to a converged one, since HSE06's electronic permittivity changed by about that share in our tests. Uncorrected, the mean electronic permittivity is 2.34."]}, "run_times": {"this_property": ["HSE06 single point (10 atoms, 12 k-points): 7 s on 16 vCPUs (AMD EPYC).", "HSE06 DFPT permittivity and Born charges with their ground state (10 atoms, 12 k-points): 3.9 min on 16 vCPUs (AMD EPYC).", "r²SCAN DFPT permittivity and Born charges with their ground state (10 atoms, 12 k-points): 26 s on 4 vCPUs (AMD EPYC).", "r²SCAN DFPT permittivity and Born charges with their ground state (10 atoms, 36 k-points, further k-points of its own for the field's response): 11 s on 16 vCPUs (AMD EPYC).", "Together these used 69 vCPU-minutes."]}}